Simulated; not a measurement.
{"formula": "NaBaAlF6", "space_group": "Pna2_1", "property": "Bader charges", "method": {"name": "r²SCAN, with Bader's analysis of the density", "program": "our DFT code", "known_error": "In our tests on over 100 crystals, our DFT code's and VASP's mean charges of an element differed by 0.01 e in the median, and by about 0.3 e at most, in perchlorates, where our DFT code's match a calculation with all the electrons."}, "notes": ["A Bader charge is not an oxidation state: in a salt it's usually smaller, and in an alloy it also counts how the atoms share the space.", "Our own script averages the atoms' charges, and gives any maximum of the density on a bond between two like atoms of a non-metal or metalloid to those atoms.", "The remaining notes are on the crystal's structure and ground state.", "The gap of a halide in r²SCAN is typically 25 to 35% too narrow, by our tests."], "values": {"mean_charges_e": {"Na": 0.91, "Ba": 1.76, "Al": 2.63, "F": -0.88}, "mean_basin_volumes_Å3": {"Na": 8.3, "Ba": 23.7, "Al": 3.0, "F": 14.8}}, "structure": {"cell": {"a": 18.581, "b": 5.417, "c": 9.885}, "sites": [["Na", "4a", 0.0669, 0.2352, 0], ["Na", "4a", 0.1855, 0.742, 0.1007], ["Ba", "4a", 0.1102, 0.7406, 0.7346], ["Ba", "4a", 0.139, 0.2342, 0.3664], ["Al", "4a", 0.0076, 0.7277, 0.1253], ["Al", "4a", 0.2429, 0.2537, 0.9747], ["F", "4a", 0.0309, 0.0129, 0.5341], ["F", "4a", 0.0371, 0.4498, 0.2111], ["F", "4a", 0.054, 0.2157, 0.7632], ["F", "4a", 0.0578, 0.4677, 0.5394], ["F", "4a", 0.0697, 0.6613, 0.9876], ["F", "4a", 0.0764, 0.9241, 0.1924], ["F", "4a", 0.1759, 0.0509, 0.9076], ["F", "4a", 0.1803, 0.3148, 0.1126], ["F", "4a", 0.1946, 0.7035, 0.3375], ["F", "4a", 0.1938, 0.9591, 0.5604], ["F", "4a", 0.2112, 0.5272, 0.888], ["F", "4a", 0.217, 0.4991, 0.5663]], "relaxed_in": "r²SCAN", "starting_structure": "a measured one from the Crystallography Open Database"}, "ground_state": {"method": "r²SCAN", "program": "our DFT code", "energy_above_hull_meV_per_atom": 2, "magnetic_order": "none"}, "run_times": {"this_property": ["Our DFT code, r²SCAN single point with Bader charges (72 atoms, 48 k-points): 44 s on 16 vCPUs (AMD EPYC)."]}}